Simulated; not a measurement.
{"formula": "SmSF", "space_group": "P4/nmm", "property": "Raman spectrum", "method": {"name": "harmonic modes at Γ, from force constants, Born charges and Raman tensors by perturbation theory in r²SCAN, with Placzek's formula for a powder's areas at 532 nm and 300 K, off resonance", "program": "Our DFT code, with our own scripts for the modes, their symmetries and their areas", "known_error": "In our tests on 40 insulators, half of 110 measured Raman lines were met within 1.4%, and nine in ten within 7%; the line of largest area was the one that is measured strongest in 8 of 10 crystals (whose spectra we took from memory), and no efficiency was set against a measured one."}, "notes": ["Strongest means of largest area. Widths aren't calculated, and a narrow line may stand taller.", "Only a few kinds of bond are examined in naming a mode's motion, so it may also stretch others.", "Our tests of these vibrations against measurement had no crystal with a partly filled 4f shell in the core.", "The remaining notes are on the crystal's structure and ground state.", "Sm is calculated as trivalent, with its 4f electrons held in the core, so their moment and levels are left out. Its PAW file is pslibrary's, regenerated with an added f projector that was set by agreement with VASP.", "Sm's empty 4f level may really lie below the conduction band, and narrow the gap.", "The gap in r²SCAN is typically 20 to 30% too narrow, by our tests."], "caution": "Some of these results are doubtful; see the notes after them.", "structure": {"origin_choice": 2, "cell": {"a": 3.875, "c": 6.878}, "sites": [["Sm", "2c", 0.25, 0.25, 0.2274], ["S", "2c", 0.25, 0.25, 0.6473], ["F", "2a", 0.75, 0.25, 0]], "relaxed_in": "r²SCAN", "starting_structure": "a measured one from the Crystallography Open Database"}, "values": {"lines_allowed_by_symmetry": 6, "strongest_line_cm-1": 273, "strongest_line_percent_of_area": 41, "strongest_line_efficiency_1e-9_per_cm_per_sr": 170, "total_efficiency_1e-9_per_cm_per_sr": 420, "lines": [{"frequency_cm-1": 92, "symmetry": "Eg", "area_percent_of_strongest": "<1", "kinetic_energy_and_motion": "Sm 95%"}, {"frequency_cm-1": 165, "symmetry": "A1g", "area_percent_of_strongest": 41, "kinetic_energy_and_motion": "Sm 100%"}, {"frequency_cm-1": 252, "symmetry": "Eg", "area_percent_of_strongest": 64, "kinetic_energy_and_motion": "S 92%"}, {"frequency_cm-1": 273, "symmetry": "B1g", "area_percent_of_strongest": 100, "kinetic_energy_and_motion": "F 100%; stretches Sm–F"}, {"frequency_cm-1": 277, "symmetry": "A1g", "area_percent_of_strongest": 14, "kinetic_energy_and_motion": "S 100%"}, {"frequency_cm-1": 314, "symmetry": "Eg", "area_percent_of_strongest": 24, "kinetic_energy_and_motion": "F 97%; stretches Sm–F"}], "optical_modes_by_where_symmetry_allows_them": {"Raman": "2A1g + B1g + 3Eg", "infrared": "2A2u + 2Eu"}, "mean_electronic_permittivity": 5.37}, "ground_state": {"method": "r²SCAN", "program": "our DFT code", "energy_above_hull_meV_per_atom": 0, "magnetic_order_without_4f_moments": "none"}, "notes_on_the_results": {"notes": ["In the vibration at 273 cm⁻¹, with the largest move of an atom taken as 0.1 Å, the first-order changes of length include −0.06 to +0.06 Å for Sm–F (2.49 Å long).", "With a least direct gap of only 1.65 eV in r²SCAN, the Raman strengths are rough, and in our test a gap of 1.2 eV gave ZnO the wrong strongest line. They grow fast as a gap narrows, so any error in the gap shows in them, and a laser of 2.33 eV that is near the real gap, or above it, gives other strengths, by resonance.", "A separate calculation of its harmonic spectrum, by frozen waves, found no imaginary mode at its own wavevectors."]}, "run_times": {"this_property": ["Our DFT code, r²SCAN DFPT Γ-point phonons, permittivity and Born charges with their ground state (6 atoms, 150 k-points, 600-point k-mesh for the field's response in a reduced basis, 1,152-point k-mesh for the sum of the electric susceptibility): 2.7 min on 4 vCPUs (AMD EPYC).", "Our DFT code, r²SCAN DFPT Raman tensors and χ⁽²⁾ with their ground state (6 atoms, 144 k-points, 600-point k-mesh for the field's response in a reduced basis): 2.5 min on 16 vCPUs (Intel Xeon).", "Together these used 51 vCPU-minutes."]}}